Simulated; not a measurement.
{"formula": "VCr2Ge", "space_group": "Ama2", "property": "magnetic ground state among collinear orders", "method": {"name": "r²SCAN", "program": "dft", "known_error": "On metals of V to Ni other than oxides and halides in our tests, it told rightly whether a magnet has a net moment or is an antiferromagnet in 82 of 96, made strong magnets' net moments 14% too large on average, and gave moments to 13 of 22 that have no magnetic order. Its competing phases and elements may have used any of our builds. Put on one zero, their energies agreed within 0.13 meV per atom in nine of ten, but about one magnetic run in fifty ended in another state."}, "notes": ["The moments are spins alone, and a site's is that within a sphere whose radius is about 0.4 of its atom's shortest bond.", "A label such as Cr1 counts that element's sites, in the structure's order.", "Moments that are too large can reverse the polarisation's sign, as they do in iron.", "r²SCAN puts the magnetic metals Cr, Fe and Co too low in energy beside many of their compounds, so one that has been made can seem unstable, most of all where that element is among its competing phases.", "In our tests r²SCAN made most magnetic metals' net moments too large, a few by over half. A weak moment can be several times too large, and even a large one may not be real."], "caution": "Some of these results are doubtful; see the notes after them.", "structure": {"cell": {"a": 4.656, "b": 6.594, "c": 6.573}, "sites": [["V", "4b", 0.25, 0.1244, 0], ["Cr", "4a", 0, 0, 0.3728], ["Cr", "4b", 0.25, 0.3743, 0.2498], ["Ge", "4b", 0.25, 0.2473, 0.6245]], "relaxed_in": "r²SCAN", "starting_structure": "a calculated one from the Open Quantum Materials Database"}, "values": {"magnetic_order": "ferrimagnetic", "kind_of_order_is_decided_in_this_method": true, "net_moment_μB_per_formula_unit": 0.32, "magnetisation_T": 0.073, "site_moments_μB": {"V": -0.69, "Cr1": [1.71, -1.89], "Cr2": 1.19}, "spin_polarisation_at_fermi_level_percent": -11, "list_of_orders": [{"order": "spins opposed in all of the Cr2–V pairs at 2.29 Å, all of the Cr1–Cr1 pairs at 2.31 Å, none of the V–V pairs at 2.83 Å and none of the Cr1–Cr1 pairs at 4.61 Å (0.5 μB on V and 0.9 to 1.5 μB on Cr)", "energy_meV_per_magnetic_atom": -11.2}, {"order": "spins opposed in all of the Cr1–Cr1 pairs at 2.31 Å and 2/3 at 4.61 Å (no moment on V and 1.6 μB on only half of the Cr)", "energy_meV_per_magnetic_atom": -10.8}, {"order": "spins opposed in all of the Cr2–V pairs at 2.29 Å, all of the Cr1–Cr1 pairs at 2.31 Å, all of the V–V pairs at 2.83 Å and none of the Cr1–Cr1 pairs at 4.61 Å (0.4 μB on V and 0.9 to 1.4 μB on Cr)", "energy_meV_per_magnetic_atom": -7.3}, {"order": "spins opposed in all of the Cr2–V pairs at 2.29 Å and none of the V–V pairs at 2.83 Å (0.4 μB on V and 1.0 μB on only half of the Cr)", "energy_meV_per_magnetic_atom": 0}]}, "ground_state": {"method": "r²SCAN", "program": "dft", "energy_above_hull_meV_per_atom": 39}, "notes_on_the_results": {"notes": ["By their coarse meshes of k-points, the list's energies can be several meV off.", "The polarisation is averaged over about 0.1 eV, and is negative since it favours the minority spin.", "The crystal lies 39 meV per atom above another structure of this formula, one built by analogy with a form of Mn₂VGe, in space group Fm-3m.", "Spins are opposed in all of the Cr1–Cr1 pairs at 2.33 Å and in all of the Cr2–V pairs at 2.33 Å.", "This is the lowest state found from 30 collinear starts. The list's distances and energies, per V or Cr atom, are from rougher runs with fewer k-points, on the structure relaxed from parallel spins. The order that ends lowest has all of Cr2–V at 2.29 Å, all of Cr1–Cr1 at 2.31 Å, none of V–V at 2.83 Å and 2/3 of Cr1–Cr1 at 4.61 Å opposed. With the two compared states relaxed and with the full k-points, this state lies 21 meV per V or Cr atom below the state that parallel spins led to. The order that is lowest in the list ends 5.3 meV per V or Cr atom above this one. Some spins of a parallel start turned over by themselves, so there is no relaxed parallel state to compare with. The list leaves out further states, from −7.3 up.", "In its magnetic order, a distortion shifts atoms by up to 0.02 Å, which is averaged out in the structure that is given."]}}